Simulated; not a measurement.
{"formula": "LiPtIn2", "space_group": "Fm-3m", "property": "optical response and colour of a metal", "method": {"name": "r²SCAN", "program": "dft", "known_error": "In our tests on 21 metals, its reflectance near 633 nm missed the measured one by 4 percentage points in the median, but by 19 to 28 in copper, TiN and AuAl₂, and in an earlier test by 38 in VN."}, "notes": ["The spectrum is that of independent particles, without local fields or spin–orbit coupling. The free electrons' damping isn't calculated, but taken as 0.1 eV. The transitions between bands are smeared by 0.1 eV, and their lifetimes, which would smooth peaks and dips, are left out.", "A reflectance is a flat surface's at normal incidence, and the colour is that of its mirror reflection in daylight. They and ε are means over polarisations. The film is free-standing and has that mean ε, and the sunlight is AM1.5G. The sphere is far smaller than the wavelength, and a value for a range is a mean over photon energy. The dip is the lowest clear local minimum from 390 to 750 nm, and its place is only rough.", "The lowest plasmon is taken as the first energy at which ε₁ rises through zero with an ε₂ under 2, or under 5 if that zero is sharp. The strongest peak of energy loss can lie far higher. Over 8 eV ε₁ often grazes zero, so the plasmon can be many eV wide, and another zero could have counted. Its energy hasn't been tested against measurement."], "values": {"unscreened_plasma_energy_of_free_electrons_eV": 7.24, "lowest_plasmon_eV": 12.36, "interband_onset_eV": null, "reflectance_percent": {"450 nm": 49, "550 nm": 46, "633 nm": 38, "650 nm": 40}, "permittivity_at_633_nm": {"ε1": 1.0, "ε2": 8.9}, "dip_in_reflectance": {"wavelength_nm": 620, "reflectance_percent": 37}, "interband_ε2": {"0.5 eV": 23, "0.75 eV": 10, "1 eV": 7.3, "1.25 eV": 6.9, "1.5 eV": 6.3, "2 eV": 8.7, "3 eV": 15, "5 eV": 6.8}, "colour_CIELAB": {"L*": 73, "a*": -6, "b*": -5, "C*": 8}, "sunlight_absorbed_by_an_opaque_piece_percent": 35, "daylight_through_a_10_nm_film_percent": 32, "absorption_of_a_small_sphere_in_water_um2_per_um3": {"400 to 700 nm": 18, "700 to 1350 nm": 7.8}, "mean_interband_ε2_from_800_to_2500_nm": 9.3}, "structure": {"cell": {"a": 6.542}, "sites": [["Li", "4a", 0, 0, 0], ["Pt", "4b", 0.5, 0.5, 0.5], ["In", "8c", 0.25, 0.25, 0.25]], "relaxed_in": "r²SCAN", "starting_structure": "a calculated one from the Materials Project"}, "ground_state": {"method": "r²SCAN", "program": "dft", "energy_above_hull_meV_per_atom": 21, "magnetic_order": "none"}, "notes_on_the_results": {"notes": ["The mean ε₁ first rises through zero at 1.92 eV, but with an ε₂ of 8.5 that is too damped to count as a plasmon. The lowest zero that is sharp, or has little loss, is the plasmon at 12.36 eV.", "Up to 8 eV, the mean ε₂ of the transitions between bands has local peaks of 16 at 2.4 eV and 7.5 at 5.5 eV. It is already over 1 at 0.3 eV, the lowest energy that is looked at, so no onset is given. A clear window, in which it stays under 1 just above the plasmon, is looked for only where the plasmon lies under 5 eV.", "Between 0.5 and 5 eV, a small sphere of it in water absorbs with its most prominent peak at 4.32 eV, where its cross-section for each volume is 74 μm² per μm³ and ε is −2.4 + 6.0i. The sphere's plasmon needs ε₁ near −3.5 and a small ε₂."]}, "run_times": {"this_property": ["r²SCAN single point with independent-particle optics (4 atoms, 1,024 k-points, 27 empty bands): 75 s on 4 vCPUs (AMD EPYC)."]}}